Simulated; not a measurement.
{"formula": "NbSbF10", "space_group": "P-1", "property": "lattice thermal conductivity", "of": {"temperature_K": 600}, "method": {"name": "the phonons' Boltzmann equation with three-phonon, four-phonon and isotope scattering, and wave-like tunnelling between branches, on forces from r²SCAN+rVV10", "program": "The DFT code, phono3py 4.13 and FourPhonon 1.3, with our own scripts for the force constants", "known_error": "In our tests near 300 K, some in PBEsol, crystals that were too anharmonic for this method or had imaginary modes came out at 0.3 to 4 times the measured value."}, "notes": ["An element's sites are numbered in the order in which the structure lists them.", "Wavevectors q are in the reciprocal axes of the conventional cell.", "The values leave out spin–orbit coupling.", "The remaining notes are on the crystal's structure and ground state.", "The gap of a halide in r²SCAN+rVV10 is typically 25 to 35% too narrow, by our tests."], "caution": "Some of these results are doubtful; see the notes after them.", "values": {"conductivity_W_per_m_K": null}, "structure": {"cell": {"a": 5.526, "b": 7.082, "c": 9.167, "alpha": 87.46, "beta": 74.67, "gamma": 79.64}, "sites": [["Nb", "2i", 0.1698, 0.3587, 0.2123], ["Sb", "2i", 0.4712, 0.2316, 0.6876], ["F", "2i", -0.0309, 0.8172, 0.8606], ["F", "2i", 0.0438, 0.3345, 0.4171], ["F", "2i", 0.2099, 0.4644, 0.7411], ["F", "2i", 0.2018, 0.5356, 0.0567], ["F", "2i", 0.2139, 0.0955, 0.6862], ["F", "2i", 0.258, 0.975, 0.3566], ["F", "2i", 0.2931, 0.5946, 0.3039], ["F", "2i", 0.4352, 0.197, 0.8955], ["F", "2i", 0.4837, 0.7017, 0.5154], ["F", "2i", 0.501, 0.2432, 0.1794]], "relaxed_in": "r²SCAN+rVV10", "starting_structure": "a measured one from the Crystallography Open Database"}, "ground_state": {"method": "r²SCAN+rVV10", "program": "dft", "energy_above_hull_meV_per_atom": 0, "magnetic_order": "none"}, "notes_on_the_results": {"notes": ["The conductivity isn't settled, since at 600 K the calculated widths of its phonons are on average 27.9% of their frequencies, counting none as over 100%, and we trust this perturbation theory only up to 8%. Without four-phonon scattering, whose calculated rates are unsure once they are so high, the mean width would be 9.7%. The fitted force constants give no imaginary phonon.", "Much of the heat would pass by tunnelling between modes, which this method overestimates in a crystal of weakly bound layers, chains or molecules. The solution itself came to 0.71 W/(m K), as a mean over directions. That and the figures below may be far off, and count as no values. In our tests, crystals that were too anharmonic mostly came out at 0.4 to 0.9 times their measured conductivities, but CuI at 4 times. The force constants were fitted to the forces in 142 randomly displaced supercells, with Born charges found by perturbation theory with r²SCAN.", "By direction, the solution came to 0.74 W/(m K) along a, 0.67 along b and 0.73 along c, and its principal values are 0.67, 0.72 and 0.75. The lowest lies 13° from b. The lowest isn't settled, since much of it is tunnelling between modes, which this method overestimates across weakly bound layers or chains. The middle principal value, 0.72, may be too high, since 88% of it is tunnelling between modes, which this method overestimates across weakly bound chains or molecules.", "The heat capacity is 2.73 MJ/(m³ K). In displacements as large as classical thermal motion's, the cubic forces are 24% of the harmonic ones. The strongest bonds set that figure, which says little of a loosely held atom. Over all the modes, most of which carry little heat, the phonons' widths are on average 27.9% of their frequencies, and would be 9.7% without four-phonon scattering. Four-phonon collisions make 53% of the scattering of those that carry the heat.", "Half of the heat is carried by phonons below 32 cm⁻¹, and nine tenths below 498, in a spectrum that reaches 776 and whose widest gap runs from 327 to 488. Half is carried by free paths of over 0.85 nm, in modes that hold 0.93% of the heat capacity. Half is carried by phonons that are faster than 1.4 km/s, and half by those that live longer than 0.61 ps. These medians follow whichever modes still carry the heat, so more scattering can raise them.", "By frequency, in steps of 100 cm⁻¹ from zero, the shares of the heat are 70, 9, 9, 1, 1, 2, 2 and 6%. By branch, counted from the lowest at each wavevector, the first 6 carry 21, 24, 15, 2, 2 and 1%, and the other 66 together 34%.", "These are the 8 modes with the largest shares of the heat on this mesh of 245 wavevectors, each with its number of equivalent wavevectors, its frequency, speed and lifetime, and their joint share: branch 2 at q = (1/7, 0, 0), ×2, 16 cm⁻¹, 1.8 km/s, 2.9 ps, 2.2%; branch 2 at q = (0, 0, 1/5), ×2, 13 cm⁻¹, 1.8 km/s, 3.1 ps, 2.1%; branch 3 at q = (0, 1/7, 0), ×2, 17 cm⁻¹, 2.2 km/s, 2.0 ps, 1.9%; branch 1 at q = (0, 1/7, 0), ×2, 8 cm⁻¹, 1.3 km/s, 6.3 ps, 1.9%; branch 3 at q = (1/7, 1/7, 0), ×2, 29 cm⁻¹, 2.5 km/s, 1.2 ps, 1.7%; branch 1 at q = (0, 0, 1/5), ×2, 11 cm⁻¹, 1.4 km/s, 4.0 ps, 1.7%; branch 2 at q = (0, 1/7, 0), ×2, 11 cm⁻¹, 1.5 km/s, 4.0 ps, 1.7%; branch 3 at q = (0, 0, 1/5), ×2, 19 cm⁻¹, 2.4 km/s, 1.3 ps, 1.6%. The modes nearest Γ also stand for the longer waves that the mesh misses, so their shares, and those of the lowest frequencies, depend on the mesh. The four-phonon rates are sampled at random, so the lifetime and share of a mode that is scattered mostly that way can be far off.", "It would be 22% higher without four-phonon scattering, the same with one isotope of each element, and the same by relaxation times, which treat every collision as resisting the flow. Tunnelling between modes gives 88% of it, or 0.63 W/(m K), which is left out of the shares of the heat above. In grains of 100 nm, whose walls scatter every phonon, it is 0.71 W/(m K), or 100% as much. Of the heat in those grains, tunnelling aside, half is carried below 32 cm⁻¹ and nine tenths below 500, and the lowest three branches carry 59%. Tunnelling isn't calculated again for the mean values without four-phonon scattering, with one isotope of each element and in grains, but is held at 0.63 W/(m K).", "By the fitted force constants, the lowest optical mode at Γ is 39 cm⁻¹, with 71% of its kinetic energy on F (18% on F5 and 15% on F8) and 22% on Sb; and the lowest mode of the waves that double the cell, at q = (0, 1/2, 0), is 23 cm⁻¹, moving the atoms mostly along c, with 46% of its kinetic energy on F, 31% on Nb and 22% on Sb. Under 40 cm⁻¹ the fit can be off by tens of cm⁻¹, and can hide a weak instability.", "At 600 K its phonons are strongly damped. Heat then also shifts their frequencies, which is left out, and can change the value by a third or more.", "A separate calculation of its harmonic spectrum, by frozen waves, found no imaginary mode at its own wavevectors.", "The remaining notes are on the crystal's structure and ground state.", "The crystal's relaxation moved far from the starting structure.", "Its volume ends 10% smaller than in the measured structure from which it began. The calculation leaves out thermal and zero-point expansion."]}, "run_times": {"this_property": ["Drawing of randomly displaced supercells: 6 s on 4 vCPUs (Intel Xeon).", "r²SCAN+rVV10 single point, 144 runs: from 6 s (120 atoms, 1 k-point) to 41 s (120 atoms, 6 k-points) on 16 vCPUs (AMD EPYC), summing to 44 min.", "r²SCAN+rVV10 single point, 2 runs (72 atoms, 2 k-points): 14 s each on 4 vCPUs (AMD EPYC).", "r²SCAN DFPT permittivity and Born charges with their ground state (24 atoms, 32 k-points, further k-points of its own for the field's response): 16 s on 16 vCPUs (AMD EPYC).", "phono3py and FourPhonon, phonon Boltzmann transport with three-phonon scattering and randomly sampled four-phonon processes, after a fit of force constants to given forces (24 atoms, 245 three-phonon q-points): 25 min on 16 vCPUs (AMD EPYC).", "Together these used 19 vCPU-hours."]}}